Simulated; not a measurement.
{"series": "Capture at the levels of Au_Ge in rutile GeO₂", "what_changes": "the charge", "about": "These values are gathered from the members' own records, and the series may have further members that aren't given here. A pair of members is compared in the methods that have both. The methods disagree on it if two put it in opposite orders, each by more than any stated margin, and it's otherwise too close to tell if one is within that margin. Signs are counted likewise. A percentage is null where the mean size is within the margin. Agreement between methods doesn't show that they're right.", "quantities": [{"quantity": "the level above the valence band, in eV", "methods_and_checks": ["DFT, in supercells of 120 to 224 sites, with the screened hybrid HSE06, r²SCAN with 1/ε∞ of exact exchange (DD-r²SCAN), the middle-range hybrid HISS and plain r²SCAN. Each has its own band edges and its own curves, along the line between the two charges' minima. A small v is a vacancy. HSE06's levels passed their lab check, missing 55 measured ones, mostly in Si, Ge and GaN, by 0.13 eV on average (10% of the gap), while HISS's and r²SCAN's failed it. HSE06's differences within a host missed by 0.14 eV, nearly their own mean size, its only three in oxides were about 0.4 eV too shallow, and no gate oxide or silicon nitride was checked."], "members": [{"member": "(+1/0)", "note": "Its own record has further notes.", "HSE06": 2.0, "DD-r²SCAN": 2.45, "HISS": 2.49, "r²SCAN": 1.26}, {"member": "(0/-1)", "HSE06": 2.67, "DD-r²SCAN": 3.06, "HISS": 3.14, "r²SCAN": 1.91}], "agreement": {"margin": 0.03, "all methods": {"on_each_member's_sign": {"agree": 2, "disagree": 0}, "on_each_pair's_order": {"disagree": 0}}, "DD-r²SCAN against HSE06": {"on_each_member's_sign": {"agree": 2, "disagree": 0}, "on_each_pair's_order": {"disagree": 0}, "mean_difference": 0.42, "mean_absolute_difference_as_percent_of_the_mean_size": 18.0, "mean_absolute_difference_in_changes_between_members_as_percent_of_their_mean_size": 9.0}, "HISS against HSE06": {"on_each_member's_sign": {"agree": 2, "disagree": 0}, "on_each_pair's_order": {"disagree": 0}, "mean_difference": 0.48, "mean_absolute_difference_as_percent_of_the_mean_size": 20.6, "mean_absolute_difference_in_changes_between_members_as_percent_of_their_mean_size": 3.0}, "r²SCAN against HSE06": {"on_each_member's_sign": {"agree": 2, "disagree": 0}, "on_each_pair's_order": {"disagree": 0}, "mean_absolute_difference_as_percent_of_the_mean_size": 32.1, "mean_absolute_difference_in_changes_between_members_as_percent_of_their_mean_size": 3.0}}}, {"quantity": "the mean of the two charges' relaxation energies, in eV", "methods_and_checks": ["DFT, in supercells of 120 to 224 sites, with the screened hybrid HSE06, r²SCAN with 1/ε∞ of exact exchange (DD-r²SCAN), the middle-range hybrid HISS and plain r²SCAN. Each has its own band edges and its own curves, along the line between the two charges' minima. A small v is a vacancy. These missed their lab check: 20 in HSE06, mostly in GaN, were too large by 0.17 eV on average (53% of their mean), as an offset and not a factor, though changes within a host were good to 28%."], "members": [{"member": "(+1/0)", "note": "Its own record has further notes.", "HSE06": 1.13, "DD-r²SCAN": 1.19, "HISS": 1.26, "r²SCAN": 0.99}, {"member": "(0/-1)", "HSE06": 1.17, "DD-r²SCAN": 1.22, "HISS": 1.3, "r²SCAN": 1.04}], "agreement": {"margin": 0.03, "all methods": {"on_each_member's_sign": {"agree": 2, "disagree": 0}, "on_each_pair's_order": {"agree": 0, "disagree": 0}}, "DD-r²SCAN against HSE06": {"on_each_member's_sign": {"agree": 2, "disagree": 0}, "on_each_pair's_order": {"agree": 0, "disagree": 0}, "mean_difference": 0.055, "mean_absolute_difference_as_percent_of_the_mean_size": 4.8, "mean_absolute_difference_in_changes_between_members_as_percent_of_their_mean_size": 25.0}, "HISS against HSE06": {"on_each_member's_sign": {"agree": 2, "disagree": 0}, "on_each_pair's_order": {"disagree": 0}, "mean_difference": 0.13, "mean_absolute_difference_as_percent_of_the_mean_size": 11.3, "mean_absolute_difference_in_changes_between_members_as_percent_of_their_mean_size": 0.0}, "r²SCAN against HSE06": {"on_each_member's_sign": {"agree": 2, "disagree": 0}, "on_each_pair's_order": {"disagree": 0}, "mean_difference": -0.135, "mean_absolute_difference_as_percent_of_the_mean_size": 11.7, "mean_absolute_difference_in_changes_between_members_as_percent_of_their_mean_size": 25.0}}}, {"quantity": "the classical barrier to capturing an electron, in eV, where the level is in the gap and the curves give one under 2.5", "methods_and_checks": ["DFT, in supercells of 120 to 224 sites, with the screened hybrid HSE06, r²SCAN with 1/ε∞ of exact exchange (DD-r²SCAN), the middle-range hybrid HISS and plain r²SCAN. Each has its own band edges and its own curves, along the line between the two charges' minima. A small v is a vacancy. These missed their lab check: half of 16 in HSE06 were 0.12 to 2.3 eV where the measured activation energy is under 0.09, so a high one doesn't show that the real capture is slow."], "members": [{"member": "(+1/0)", "note": "Its own record has further notes. HSE06's, DD-r²SCAN's, HISS's and r²SCAN's rest on an extended curve.", "HSE06": 0.09, "r²SCAN": 0.01}, {"member": "(0/-1)", "HSE06": 0.0, "DD-r²SCAN": 0.08, "HISS": 0.05, "r²SCAN": 0.05}]}, {"quantity": "the classical barrier to capturing a hole, in eV, where the level is in the gap and the curves give one under 2.5", "methods_and_checks": ["DFT, in supercells of 120 to 224 sites, with the screened hybrid HSE06, r²SCAN with 1/ε∞ of exact exchange (DD-r²SCAN), the middle-range hybrid HISS and plain r²SCAN. Each has its own band edges and its own curves, along the line between the two charges' minima. A small v is a vacancy. These missed their lab check: half of 16 in HSE06 were 0.12 to 2.3 eV where the measured activation energy is under 0.09, so a high one doesn't show that the real capture is slow."], "members": [{"member": "(+1/0)", "note": "Its own record has further notes.", "r²SCAN": 0.02}, {"member": "(0/-1)", "note": "HSE06's, DD-r²SCAN's, HISS's and r²SCAN's rest on an extended curve."}]}]}